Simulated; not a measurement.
{"formula": "YCuOTe", "space_group": "P4/nmm", "property": "surface energy and band edges", "of": {"face": "(1 0 2)", "termination": "CuO, with Te at 0.39 Å beneath it as cut"}, "method": {"name": "r²SCAN on a slab, with HSE06 for the band edges that are marked so", "program": "dft", "known_error": "In our tests on ten faces, ionisation energies were on average 0.4 eV off in HSE06 and 0.8 in r²SCAN, and up to 1.1 and 1.7 too low (MgO), and seven faces' affinities 0.3 and 0.4 eV off on average, and up to 0.9 and 1.2; the surface energy is untested."}, "notes": ["The band edges are the crystal's own, and leave out the face's states in the gap.", "The cut breaks 8.2 Y–Te (3.39 Å), 4.1 Cu–Te (2.65 Å) and 4.1 Y–O (2.26 Å) bonds per nm², besides 4.1 Cu–Cu (2.82 Å) contacts, for the two new faces together.", "The slab is bare and stoichiometric. A learned potential (PET-OMat) chose its cut and starting positions, from which r²SCAN relaxed it, with its middle held. A reconstruction may have been missed.", "The remaining notes are on the crystal's structure and ground state.", "r²SCAN puts Cu's and Ag's filled d levels too high, so such a compound's gap is typically 0.6 to 1.1 eV too narrow, and can close.", "With spin–orbit coupling a gap in r²SCAN is usually too narrow, so it needn't be nearer the real one than the gap without."], "values": {"surface_energy_J_per_m2": 0.53, "ionisation_energy_eV": 4.2, "electron_affinity_eV": 2.56, "ionisation_energy_hse06_eV": 4.57, "electron_affinity_hse06_eV": 2.44, "gap_at_face_eV": 1.13, "filled_surface_states_above_valence_top_eV": 0.51, "tensile_surface_stress_averaged_over_directions_N_per_m": 1.0, "outer_atoms_move_out_from_slab_middle_A": {"O": -0.16, "Cu": -0.84}}, "structure": {"origin_choice": 2, "cell": {"a": 3.982, "c": 9.391}, "sites": [["Y", "2c", 0.25, 0.25, 0.3862], ["Cu", "2a", 0.75, 0.25, 0], ["O", "2b", 0.75, 0.25, 0.5], ["Te", "2c", 0.25, 0.25, 0.8141]], "relaxed_in": "r²SCAN", "starting_structure": "a calculated one from the Open Quantum Materials Database", "slab": {"atoms": 48, "thickness_A": 18.2, "surface_cell": {"a": 3.98, "b": 12.31, "gamma": 90.0}}}, "ground_state": {"method": "r²SCAN", "program": "dft", "energy_above_hull_meV_per_atom": 43, "magnetic_order": "none"}, "notes_on_the_results": {"notes": ["The values leave out spin–orbit coupling, which takes the crystal's gap from 1.64 to 1.45 eV, and can move both band edges."]}, "run_times": {"this_property": ["The learned potential PET-OMat, first guess at the structure, which DFT may not use (8 atoms): 10 s on 4 vCPUs (AMD EPYC).", "The learned potential PET-OMat, screening and relaxations of candidate slabs, 3 runs (at most 128 atoms): from 47 s (1 face) to 7.5 min (12 faces) on 16 vCPUs (AMD EPYC), summing to 9.2 min.", "r²SCAN relaxation in a fixed cell, 8 runs (cell with vacuum): from 12 s (24 atoms, 10 k-points, 6 steps) to 46 s (40 atoms, 18 k-points, 7 steps) on 16 vCPUs (AMD EPYC), summing to 3.6 min.", "r²SCAN single point, 7 runs (cell with vacuum): from 15 s (24 atoms, 24 k-points) to 25 s (32 atoms, 12 k-points) on 16 vCPUs (AMD EPYC), summing to 2.3 min.", "r²SCAN single point, 9 runs: from 8 s (8 atoms, 96 k-points) to 42 s (24 atoms, 12 k-points, cell with vacuum) on 4 vCPUs, summing to 3.5 min.", "r²SCAN single point with band energies, 4 runs (cell with vacuum): from 36 s (40 atoms, 12 k-points, bands at 21 k-points) to 55 s (48 atoms, 12 k-points, bands at 21 k-points) on 16 vCPUs (AMD EPYC), summing to 3.1 min.", "r²SCAN single point with band energies (8 atoms, 64 k-points, bands at 1 k-point): 8 s on 4 vCPUs (Intel Xeon).", "HSE06 single point with band energies (8 atoms, 64 k-points, bands at 3 k-points): 19 s on 16 vCPUs (AMD EPYC).", "HSE06 single point, 4 runs (cell with vacuum): from 37 s (32 atoms, 4 k-points) to 71 s (32 atoms, 9 k-points) on 16 vCPUs (AMD EPYC), summing to 3.4 min.", "Together these used 6.1 vCPU-hours.", "These runs were for 4 cuts of its faces together."]}}